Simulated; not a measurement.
{"formula": "KSb2Cl7", "space_group": "P-1", "property": "electric field gradients and quadrupole couplings", "method": {"name": "r²SCAN+rVV10", "program": "dft", "known_error": "In our tests on 74 crystals, 83 quadrupole couplings of various elements lay typically 10% from the measured ones, and within 25% four times in five, though small ones can be far off."}, "notes": ["The gradients are for atoms at rest. Vzz is the tensor's principal value of largest size. A coupling is the size of eQVzz/h, for the isotope's tabulated quadrupole moment Q (Stone, IAEA, INDC(NDS)-0833, 2021). A site's number counts its element's sites in the structure's order.", "Spin–orbit coupling is left out, which can move the gradients at and beside Sb. In our tests it moved some heavy elements' by next to nothing, and Bi's in Bi₂Se₃ by over half.", "The remaining notes are on the crystal's structure and ground state.", "The gap of a halide in r²SCAN+rVV10 is typically 25 to 35% too narrow, by our tests."], "caution": "Some of these results are doubtful; see the notes after them.", "values": {"sites": {"K": {"Vzz_1e21_V_per_m2": -0.73, "asymmetry": 0.87, "isotope": "39K", "quadrupole_coupling_size_MHz": 1.06, "highest_NQR_line_MHz": 0.591}, "Sb1": {"Vzz_1e21_V_per_m2": -17.9, "asymmetry": 0.2, "isotope": "121Sb", "quadrupole_coupling_size_MHz": 235, "highest_NQR_line_MHz": 70.1}, "Sb2": {"Vzz_1e21_V_per_m2": -18.1, "asymmetry": 0.18, "isotope": "121Sb", "quadrupole_coupling_size_MHz": 238, "highest_NQR_line_MHz": 71.0}, "Cl1": {"Vzz_1e21_V_per_m2": 18.9, "asymmetry": 0.13, "Vzz_axis": "towards a neighbouring Sb", "isotope": "35Cl", "quadrupole_coupling_size_MHz": 37.3, "highest_NQR_line_MHz": 18.7}, "Cl2": {"Vzz_1e21_V_per_m2": 13.6, "asymmetry": 0.19, "Vzz_axis": "towards a neighbouring Sb", "isotope": "35Cl", "quadrupole_coupling_size_MHz": 26.8, "highest_NQR_line_MHz": 13.5}, "Cl3": {"Vzz_1e21_V_per_m2": 11.6, "asymmetry": 0.56, "Vzz_axis": "towards a neighbouring Sb", "isotope": "35Cl", "quadrupole_coupling_size_MHz": 22.8, "highest_NQR_line_MHz": 12.0}, "Cl4": {"Vzz_1e21_V_per_m2": 9.29, "asymmetry": 0.86, "Vzz_axis": "at 21° to its shortest bond (to Sb)", "isotope": "35Cl", "quadrupole_coupling_size_MHz": 18.4, "highest_NQR_line_MHz": 10.3}, "Cl5": {"Vzz_1e21_V_per_m2": 18.1, "asymmetry": 0.37, "Vzz_axis": "towards a neighbouring Sb", "isotope": "35Cl", "quadrupole_coupling_size_MHz": 35.7, "highest_NQR_line_MHz": 18.2}, "Cl6": {"Vzz_1e21_V_per_m2": 17.3, "asymmetry": 0.08, "Vzz_axis": "towards a neighbouring Sb", "isotope": "35Cl", "quadrupole_coupling_size_MHz": 34.1, "highest_NQR_line_MHz": 17.1}, "Cl7": {"Vzz_1e21_V_per_m2": 17.5, "asymmetry": 0.18, "Vzz_axis": "towards a neighbouring Sb", "isotope": "35Cl", "quadrupole_coupling_size_MHz": 34.6, "highest_NQR_line_MHz": 17.4}}}, "structure": {"cell": {"a": 6.796, "b": 8.86, "c": 10.54, "alpha": 76.22, "beta": 74.95, "gamma": 72.85}, "sites": [["K", "2i", 0.0848, 0.1779, 0.1385], ["Sb", "2i", 0.2937, 0.6424, 0.1537], ["Sb", "2i", 0.4695, 0.2521, 0.5031], ["Cl", "2i", 0.0859, 0.2564, 0.81], ["Cl", "2i", 0.2534, 0.501, 0.9839], ["Cl", "2i", 0.2215, 0.3349, 0.3377], ["Cl", "2i", 0.2585, 0.8524, 0.3291], ["Cl", "2i", 0.2962, 0.9501, 0.6236], ["Cl", "2i", 0.3365, 0.8718, 0.9764], ["Cl", "2i", 0.3231, 0.565, 0.6362]], "relaxed_in": "r²SCAN+rVV10", "starting_structure": "a guess, made by putting other elements into another crystal's structure, and relaxing or resizing it with learned potentials"}, "ground_state": {"method": "r²SCAN+rVV10", "program": "dft", "energy_above_hull_meV_per_atom": 2, "magnetic_order": "none"}, "notes_on_the_results": {"notes": ["By Löwdin's projections, Cl1's p orbital along the axis of Vzz holds 1.58 electrons, and the two across it 1.93 each on average; Cl5's p orbital along the axis of Vzz holds 1.57 electrons, and the two across it 1.91 each on average; Cl7's p orbital along the axis of Vzz holds 1.57 electrons, and the two across it 1.91 each on average. These counts move charge from anions to cations, so they compare only between sites with like neighbours, and to about 0.03 electron. In our tests such counts followed large changes of a gradient, but not always those of about 10%.", "Where the asymmetry is near 1, Vzz's sign and axis say little."]}, "run_times": {"this_property": ["r²SCAN+rVV10 single point with electric field gradients (20 atoms, 72 k-points): 16 s on 16 vCPUs (AMD EPYC).", "r²SCAN+rVV10 single point (20 atoms, 72 k-points): 21 s on 16 vCPUs (AMD EPYC).", "Together these used 9.9 vCPU-minutes."]}}